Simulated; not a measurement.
{"formula": "Ba3PN", "space_group": "Pmc2_1", "property": "band gap", "method": {"name": "HSE06, without phonons or spin–orbit coupling, but for the values that name the coupling", "program": "dft", "known_error": "In our tests on 150 semiconductors to which it gave 1 to 4 eV, HSE06 missed the measured gap by 0.3 eV on average, and was up to about 1 eV too narrow in ionic ones."}, "notes": ["HSE06's band edges were sought on its k-mesh, at points where the ground state's bands lie at or near their edges, and where its own levels pointed to a narrower gap. So a place that symmetry doesn't fix is usually taken from those bands, and is only rough.", "Coordinates of k are in the reciprocal axes of the conventional cell."], "structure": {"cell": {"a": 5.179, "b": 7.78, "c": 7.654}, "sites": [["Ba", "2a", 0, 0.0741, 0], ["Ba", "2a", 0, 0.4216, 0.396], ["Ba", "2b", 0.5, 0.2279, 0.6892], ["P", "2b", 0.5, 0.1958, 0.2494], ["N", "2a", 0, 0.2879, 0.7473]], "relaxed_in": "r²SCAN+rVV10", "starting_structure": "a calculated one from the Alexandria database"}, "values": {"band_gap_eV": 1.66, "gap_type": "indirect", "valence_top_at": "near k = (0.17, 0.21, 0)", "conduction_bottom_at": "Γ", "least_direct_gap_eV": 1.69, "least_direct_gap_at": "Γ", "band_gap_with_spin_orbit_eV": 1.62}, "ground_state": {"method": "r²SCAN+rVV10", "program": "dft", "energy_above_hull_meV_per_atom": 40, "band_gap_eV": 1.1, "magnetic_order": "none"}, "notes_on_the_results": {"notes": ["At their nearest, the two edges' k-points lie 0.27 Å⁻¹ apart.", "The gap with spin–orbit coupling is HSE06's, less the 0.04 eV that the coupling takes from the gap in r²SCAN on this structure.", "The remaining notes are on the crystal's structure and ground state.", "The crystal lies 40 meV per atom above another structure of this formula, one from our own calculations in space group P2_1/c."]}, "run_times": {"this_property": ["HSE06 single point with band energies (10 atoms, 54 k-points, bands at 6 k-points): 22 s on 16 vCPUs (AMD EPYC).", "r²SCAN single point, 2 runs (10 atoms): 11 s (45 k-points) and 20 s (128 k-points) on 4 vCPUs (AMD EPYC).", "r²SCAN single point with band energies, 2 runs (10 atoms, 45 k-points): 13 s (bands at 14 k-points) and 24 s (bands at 56 k-points) on 4 vCPUs (AMD EPYC).", "r²SCAN+SOC single point with band energies (10 atoms, 45 k-points, with a search for the band edges over many further k-points): 44 s on 16 vCPUs (AMD EPYC).", "Together these used 22 vCPU-minutes.", "Of these, the runs added for a study of the band edges with spin–orbit coupling (methods run: r²SCAN, r²SCAN+SOC) used 16 vCPU-minutes.", "A calculation may also rest on runs that weren't added for it."]}}